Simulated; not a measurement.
{"formula": "C15H11I2MnN3", "space_group": "C2/c", "property": "effective masses", "method": {"name": "r²SCAN+rVV10 without spin–orbit coupling or phonons, as the bare bands' conductivity masses, averaged over each edge's carriers at 300 K", "program": "The DFT code and BoltzTraP2 26.3.1"}, "notes": ["A carrier's mass is the harmonic mean over directions.", "The distance to the next band is the least at one k-point, among the states within 0.1 eV of the edge.", "Spin–orbit coupling on its heavy atoms can change the masses markedly.", "The moments are held in their order, which a real crystal may have lost at 300 K. Another order, even of nearly the same energy, can halve or double a heavy mass.", "Values are capped at 50 mₑ. A heavier mass is only rough, and the interpolation's noise can make it far too light.", "Coordinates of k are in the reciprocal axes of the conventional cell.", "The remaining notes are on the crystal's structure and ground state.", "Without a U, the gap in r²SCAN+rVV10 of a compound with moments on an open d shell can be several times too narrow.", "r²SCAN+rVV10 can choose the wrong magnetic order, or give one to a crystal that really has none."], "caution": "Some of these results are doubtful; see the notes after them.", "values": {"electron_mass_mₑ": 13, "electron_masses_by_direction_mₑ": {"along b": 5.0, "at 6° from a": 33, "at 6° from the normal to the ab plane": "over 50"}, "electron_density_of_states_mass_mₑ": 7.6, "effective_density_of_conduction_states_at_300_K_per_cm3": 5.3e+20, "conduction_bottom_at": "zone-boundary point k = (1, 0, 0)", "distance_to_the_next_conduction_band_of_its_spin_eV": 0.14, "hole_mass_mₑ": "over 50", "hole_masses_by_direction_mₑ": {"along b": "over 50", "at 13° from a": "over 50", "at 13° from the normal to the ab plane": "over 50"}, "hole_density_of_states_mass_mₑ": 21, "effective_density_of_valence_states_at_300_K_per_cm3": 2.4e+21, "valence_top_at": "zone-boundary point k = (0.5, 0.5, −0.5)", "distance_to_the_next_valence_band_of_its_spin_eV": 0.63}, "structure": {"cell": {"a": 17.083, "b": 9.733, "c": 11.745, "beta": 127.15}, "sites": [["Mn", "4e", 0, 0.2388, 0.25], ["C", "4e", 0, 0.7329, 0.25], ["C", "8f", 0.0492, 0.0526, 0.712], ["C", "8f", 0.0502, 0.1958, 0.7098], ["C", "8f", 0.1001, 0.0362, 0.1736], ["C", "8f", 0.1338, 0.2604, 0.1506], ["C", "8f", 0.1542, 0.0145, 0.6298], ["C", "8f", 0.1892, 0.2176, 0.1066], ["C", "8f", 0.1994, 0.0778, 0.0961], ["N", "4e", 0, 0.0152, 0.25], ["N", "8f", 0.0903, 0.1723, 0.1831], ["H", "4e", 0, 0.6216, 0.25], ["H", "8f", 0.088, 0.2511, 0.676], ["H", "8f", 0.1225, 0.3687, 0.1583], ["H", "8f", 0.1605, 0.124, 0.6203], ["H", "8f", 0.2221, 0.2939, 0.0802], ["H", "8f", 0.2422, 0.0391, 0.0627], ["I", "8f", 0.1293, 0.3938, 0.4808]], "relaxed_in": "r²SCAN+rVV10", "starting_structure": "a measured one from the Crystallography Open Database"}, "ground_state": {"method": "r²SCAN+rVV10", "program": "dft", "energy_above_hull_meV_per_atom": 183, "magnetic_order": "antiferromagnetic", "kind_of_order_is_decided_in_this_method": false}, "notes_on_the_results": {"notes": ["Electrons, whose edge lies at the zone-boundary point k = (1, 0, 0): 5.05 mₑ along b, 33.3 at 6° from a and 140 at 6° from the normal to the ab plane, with a harmonic mean of 12.7. Their density-of-states mass, with all bands and valleys, is 7.64 mₑ. At the edge's own wavevector, the next band of its spin lies 0.29 eV higher. Among the states within 0.1 eV of the edge, that vertical distance falls to about 0.14 eV.", "The valence band comes within 0.02 eV of its top at the zone-boundary point k = (1, 0, 0) too.", "Holes, whose edge lies at the zone-boundary point k = (0.5, 0.5, −0.5): 1200 mₑ along b, 1700 at 13° from a and 3300 at 13° from the normal to the ab plane, with a harmonic mean of 1800. Their band comes within 0.02 eV of that edge at the zone-boundary point k = (1, 0, 0), where the gap counts as direct. Their density-of-states mass, with all bands and valleys, is 20.7 mₑ. At the edge's own wavevector, the next band of its spin lies 0.63 eV lower. Among the states within 0.1 eV of the edge, that vertical distance is no smaller.", "The gap of these bands, 1.36 eV, is well under HSE06's, 2.73, so their edges may be other states than the real ones, or have other shapes.", "The remaining notes are on the crystal's structure and ground state.", "Its volume ends 6% smaller than in the measured structure from which it began. The calculation leaves out thermal and zero-point expansion.", "The magnetic order is undecided, since the lowest states are too close to rank with confidence.", "The gap depends on the order: in r²SCAN+rVV10 and on the same k-points, another state, with a net moment of 5.0 μB per formula unit, has a gap that is 0.11 eV narrower."], "on_the_method": {"known_error": "We have no test on magnets or on crystals of molecules or on bands as narrow as its electrons' and holes', whose masses depend strongly on the functional, and whose real carriers often hop as small polarons."}}, "run_times": {"this_property": ["r²SCAN+rVV10 single point with band energies, 5 runs (64 atoms, 60 k-points, spin-polarised): from 95 s (bands at 1 k-point) to 20 min (bands at 320 k-points) on 16 vCPUs (Intel Xeon), summing to 45 min.", "BoltzTraP2, band interpolation and Boltzmann transport (64 atoms, 10 bands, 120 irreducible k-points): 4 s on 4 vCPUs (AMD EPYC).", "Together these used 12 vCPU-hours."]}}